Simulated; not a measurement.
{"formula": "Sr3Zn7Ga4", "space_group": "C2/m", "property": "Bader charges", "method": {"name": "r²SCAN, with Bader's analysis of the density", "program": "our DFT code", "known_error": "In our tests on over 100 crystals, our DFT code's and VASP's mean charges of an element differed by 0.01 e in the median, and by about 0.3 e at most, in perchlorates, where our DFT code's match a calculation with all the electrons."}, "notes": ["Sites are numbered by element in the order of the structure's list, and are given only where an element's atoms differ by 0.05 e or more.", "A Bader charge is not an oxidation state: in a salt it's usually smaller, and in an alloy it also counts how the atoms share the space.", "Our own script averages the atoms' charges, and gives any maximum of the density on a bond between two like atoms of a non-metal or metalloid to those atoms.", "Electrons between the atoms, as in an electride, count as an atom's unless the density has a maximum there."], "structure": {"cell": {"a": 16.28, "b": 4.389, "c": 9.842, "beta": 126.91}, "sites": [["Sr", "2a", 0, 0, 0], ["Sr", "4i", 0.3007, 0, 0.3009], ["Zn", "2c", 0, 0, 0.5], ["Zn", "4i", 0.1355, 0, 0.8601], ["Zn", "4i", 0.3368, 0, 0.6906], ["Zn", "4i", 0.4984, 0, 0.296], ["Ga", "4i", 0.1313, 0, 0.4127], ["Ga", "4i", 0.3362, 0, 0.9773]], "relaxed_in": "r²SCAN", "starting_structure": "a calculated one from the Alexandria database"}, "values": {"mean_charges_e": {"Sr": 1.32, "Zn": -0.26, "Ga": -0.53}, "charges_of_unlike_sites_e": {"Zn1": -0.28, "Zn2": -0.29, "Zn3": -0.35, "Zn4": -0.15, "Ga1": -0.48, "Ga2": -0.57}, "mean_basin_volumes_Å3": {"Sr": 18.5, "Zn": 19.4, "Ga": 22.5}}, "ground_state": {"method": "r²SCAN", "program": "our DFT code", "energy_above_hull_meV_per_atom": 88, "magnetic_order": "none"}, "run_times": {"this_property": ["Our DFT code, r²SCAN single point with Bader charges (14 atoms, 324 k-points): 22 s on 16 vCPUs (AMD EPYC)."]}}